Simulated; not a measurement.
{"formula": "Ba6Ca3Mg", "space_group": "P2_1/m", "property": "electric field gradients and quadrupole couplings", "method": {"name": "r²SCAN", "program": "dft", "known_error": "In our tests on 74 crystals, none a known magnet or with a U, 83 quadrupole couplings lay typically 10% from the measured ones, but small ones can be far off, and in four salts with nearly degenerate d orbitals Fe's Mössbauer splittings were mostly 1.6 to 3 times too large."}, "notes": ["The gradients are for atoms at rest. Vzz is the tensor's principal value of largest size. A coupling is the size of eQVzz/h, for the isotope's tabulated quadrupole moment Q (Stone, IAEA, INDC(NDS)-0833, 2021). A site's number counts its element's sites in the structure's order.", "The gradients are those of the magnetic state, whose order, uneven filling of the orbitals or slight distortion can give a site a gradient or an asymmetry that the structure's symmetry forbids. Where it makes a site's atoms differ, the largest is given. An NQR line leaves out the hyperfine field of that order, which would split it."], "caution": "Some of these results are doubtful; see the notes after them.", "values": {"sites": {"Ba1": {"Vzz_1e21_V_per_m2": -1.92, "asymmetry": 0.02, "isotope": "137Ba", "quadrupole_coupling_size_MHz": 11.0, "highest_NQR_line_MHz": 5.48}, "Ba2": {"Vzz_1e21_V_per_m2": 4.37, "asymmetry": 0.35, "isotope": "137Ba", "quadrupole_coupling_size_MHz": 24.9, "highest_NQR_line_MHz": 12.7}, "Ba3": {"Vzz_1e21_V_per_m2": -2.74, "asymmetry": 0.86, "isotope": "137Ba", "quadrupole_coupling_size_MHz": 15.6, "highest_NQR_line_MHz": 8.72}, "Ba4": {"Vzz_1e21_V_per_m2": 3.07, "asymmetry": 0.92, "isotope": "137Ba", "quadrupole_coupling_size_MHz": 17.5, "highest_NQR_line_MHz": 9.9}, "Ba5": {"Vzz_1e21_V_per_m2": 4.31, "asymmetry": 0.03, "isotope": "137Ba", "quadrupole_coupling_size_MHz": 24.6, "highest_NQR_line_MHz": 12.3}, "Ba6": {"Vzz_1e21_V_per_m2": -2.97, "asymmetry": 0.49, "isotope": "137Ba", "quadrupole_coupling_size_MHz": 16.9, "highest_NQR_line_MHz": 8.8}, "Ca1": {"Vzz_1e21_V_per_m2": 0.57, "asymmetry": 0.48, "isotope": "43Ca", "quadrupole_coupling_size_MHz": 0.56, "highest_NQR_line_MHz": 0.117}, "Ca2": {"Vzz_1e21_V_per_m2": 0.91, "asymmetry": 0.3, "isotope": "43Ca", "quadrupole_coupling_size_MHz": 0.902, "highest_NQR_line_MHz": 0.191}, "Ca3": {"Vzz_1e21_V_per_m2": 0.97, "asymmetry": 0.03, "isotope": "43Ca", "quadrupole_coupling_size_MHz": 0.957, "highest_NQR_line_MHz": 0.205}, "Mg": {"Vzz_1e21_V_per_m2": -0.33, "asymmetry": 0.07, "Vzz_axis": "at 63° to its shortest bond (to Ba)", "isotope": "25Mg", "quadrupole_coupling_size_MHz": 1.6, "highest_NQR_line_MHz": 0.479}}}, "structure": {"cell": {"a": 11.35, "b": 6.812, "c": 15.023, "beta": 111.53}, "sites": [["Ba", "2e", 0.0255, 0.25, 0.4216], ["Ba", "2e", 0.2676, 0.25, 0.0085], ["Ba", "2e", 0.3458, 0.25, 0.3335], ["Ba", "2e", 0.417, 0.25, 0.6425], ["Ba", "2e", 0.6422, 0.25, 0.191], ["Ba", "2e", 0.8269, 0.25, 0.8389], ["Ca", "2e", 0.1024, 0.25, 0.7245], ["Ca", "2e", 0.733, 0.25, 0.5303], ["Ca", "2e", 0.9616, 0.25, 0.1285], ["Mg", "2e", 0.5399, 0.25, 0.9143]], "relaxed_in": "r²SCAN", "starting_structure": "a calculated one from the Alexandria database"}, "ground_state": {"method": "r²SCAN", "program": "dft", "energy_above_hull_meV_per_atom": 12, "magnetic_order": "ferrimagnetic"}, "notes_on_the_results": {"notes": ["At Ba1, Ba2, Ba3, Ba4, Ba5, Ba6, Ca1, Ca2 and Ca3, a coarser mesh of k-points may change the gradient by up to a quarter, or by 0.04 × 10²¹ V/m² where it is small.", "Where the asymmetry is near 1, Vzz's sign and axis say little.", "The remaining notes are on the crystal's structure and ground state.", "DFT often gives a metal weak moments that the real one lacks, so this one's may not be real."]}, "run_times": {"this_property": ["r²SCAN single point with electric field gradients, 2 runs (20 atoms, spin-polarised): 26 min (96 k-points) and 71 min (192 k-points) on 32 vCPUs (AMD EPYC)."]}}